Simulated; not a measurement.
{"formula": "GeSi64", "space_group": "P-43m", "property": "relaxed structure and formation energy", "method": {"name": "r²SCAN", "program": "dft", "known_error": "On alloys and other crystals with few anions or none in our tests, it missed measured formation enthalpies by 0.05 eV per atom and volumes by 1.5% on average. Its competing phases and elements may have used one too. Put on one zero, their energies agreed within 0.13 meV per atom in nine of ten, but about one magnetic run in fifty ended in another state."}, "notes": ["A learned potential took the relaxation's first steps, and DFT finished it. No distortion of lower symmetry was looked for, except any that an order of spins or orbitals brings, so the crystal may be unstable against one.", "The hull is built from a list of measured and predicted phases of these elements, in the same method. Most of those were relaxed by a learned potential and then loosely by DFT, which in a few left the potential's cell as it was.", "The states at the Fermi level are averaged over about 0.1 eV.", "A label such as Si1 counts that element's sites, in the structure's order.", "The formation energy is relative to diamond Ge and diamond Si.", "Our list of phases has no other structure of this formula, so none was compared."], "values": {"formation_energy_eV_per_atom": 0.07, "energy_above_hull_meV_per_atom": 70, "cohesive_energy_eV_per_atom": 4.59, "band_gap_eV": 0.0, "states_at_fermi_level_per_eV_per_atom": 0.25, "unenhanced_sommerfeld_coefficient_mJ_per_K2_per_mol_of_atoms": 0.58, "density_g_per_cm3": 2.38, "volume_Å3_per_atom": 20.03, "magnetic_order": "none", "dimensions_of_bonding": 3, "is_polar": false, "nearest_neighbours_Å": {"Si–Si": 2.34, "Ge–Si": 2.5}, "neighbours": {"Ge": "10 Si (4 at 2.50 and 6 at 2.78 Å)", "Si1 and Si5": "4 Si at 2.34 to 2.44 Å and 1 Ge at 2.50 to 2.78 Å", "Si2, Si3, Si4, Si6, Si7, Si8 and Si9": "4 Si at 2.34 to 2.36 Å [tetrahedron]"}, "lowest_mixture_of_other_formulas": [{"formula": "Si", "share_of_atoms": 0.985}, {"formula": "Ge", "share_of_atoms": 0.015}], "energy_above_that_mixture_meV_per_atom": 70}, "structure": {"cell": {"a": 10.92}, "sites": [["Ge", "1a", 0, 0, 0], ["Si", "4e", 0.1324, 0.1324, 0.1324], ["Si", "4e", 0.2563, 0.2563, 0.2563], ["Si", "4e", 0.6249, 0.6249, 0.6249], ["Si", "4e", 0.7496, 0.7496, 0.7496], ["Si", "6f", 0.2546, 0, 0], ["Si", "6g", 0.2504, 0.5, 0.5], ["Si", "12h", 0.2504, 0.5, 0], ["Si", "12i", 0.1264, 0.1264, 0.6239], ["Si", "12i", 0.3765, 0.3765, 0.1245]], "relaxed_in": "r²SCAN", "before_relaxation": {"source": "a calculated one from the Open Quantum Materials Database", "space_group": "P-43m", "cell": {"a": 10.965}, "sites": [["Ge", "1a", 0, 0, 0], ["Si", "4e", 0.133, 0.133, 0.133], ["Si", "4e", 0.2569, 0.2569, 0.2569], ["Si", "4e", 0.6249, 0.6249, 0.6249], ["Si", "4e", 0.7496, 0.7496, 0.7496], ["Si", "6f", 0.2546, 0, 0], ["Si", "6g", 0.2504, 0.5, 0.5], ["Si", "12h", 0.2503, 0.5, 0], ["Si", "12i", 0.1264, 0.1264, 0.6239], ["Si", "12i", 0.3766, 0.3766, 0.1244]]}}, "notes_on_the_results": {"notes": ["No moments survive from a start with parallel spins.", "Its Fermi level lies about 0.3 eV above a gap of about 0.8 eV, with 2 electrons between them for every 65 atoms."]}, "run_times": {"relaxation_and_ground_state": ["The learned potential PET-MAD, first guess at the structure, which DFT may not use (65 atoms): 15 s on 4 vCPUs (AMD EPYC).", "r²SCAN single point, 4 runs (65 atoms): from 15 s (32 k-points, light settings) to 53 s (256 k-points) on 16 vCPUs (AMD EPYC), summing to 1.9 min.", "r²SCAN relaxation (65 atoms, 32 k-points, 4 steps): 22 s on 16 vCPUs (AMD EPYC).", "r²SCAN single point with band energies (65 atoms, 54 k-points, bands at 19 k-points): 74 s on 16 vCPUs (AMD EPYC).", "Together these used 57 vCPU-minutes."]}}